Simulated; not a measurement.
{"formula": "CaAg2O4", "space_group": "I4_1/a", "property": "point defect", "of": {"defect": "La on Ca's site"}, "method": {"name": "DD-RSH-CAM supercell at one k-point, with the atoms held where r²SCAN left them after a search in PBEsol, and corrected for its size", "program": "VASP 6.6.1, with our DFT code for the band gap and the permittivities, and pydefect 0.10.1 for the correction", "known_error": "Seventeen donors' levels were 0.19 eV from measured ones on average, but the six deeper than 0.1 eV were 0.4 off and the worst 1.7."}, "notes": ["Charges from +1 to −1 were calculated, in a supercell of 70 atoms whose images lie 10.1 Å apart. There, at one mean-value k-point, away from Γ, VASP relaxed ten defect structures with PBEsol, and then, with r²SCAN, the best at each charge that the defect held. A relaxation stops, often at its first step in the second functional, once it is predicted to gain under 4 meV more in the first or 8 meV in the second, and that gain is counted. One that runs out of steps may have up to 50 meV left. The size correction (after Kumagai and Oba) uses a static permittivity of 10.5 to 13.5 by axis.", "Only the nearest neighbours are listed, so longer bonds may be left out.", "In our tests on nine oxides of Zn, Cd or main-group metals, DD-RSH-CAM's gap was always wider than the measured one, by 0.7 eV on average. So this gap may be too wide, and levels may lie nearer one edge or both than is given.", "The remaining notes are on the crystal's structure and ground state.", "In our tests on oxides and fluorides of Cu or Ag that is beyond divalent, the gap in r²SCAN was typically 45 to 65% narrower than HSE06's, which may itself be too wide."], "caution": "Some of these results are doubtful; see the notes after them.", "values": {"host_band_gap_eV": 2.97, "stable_charges": [1, 0], "further_charges_may_be_stable": true, "transition_levels": [{"charges": "+1/0", "above_valence_band_eV": 2.54, "below_conduction_band_eV": 0.43}]}, "structure": {"origin_choice": 2, "cell": {"a": 5.939, "c": 10.056}, "sites": [["Ag", "8c", 0, 0, 0], ["Ca", "4b", 0, 0.25, 0.625], ["O", "16f", 0.1488, 0.0456, 0.8233]], "relaxed_in": "r²SCAN", "starting_structure": "a calculated one from the Materials Project"}, "ground_state": {"method": "r²SCAN", "program": "our DFT code", "energy_above_hull_meV_per_atom": 0, "magnetic_order": "none"}, "notes_on_the_results": {"notes": ["VASP then ran DD-RSH-CAM on two of the defect's structures and on the perfect cell, with the atoms held. Those are the states that were stable in r²SCAN or might become so, with any other spin that lay lowest in PBEsol but that neither of the two could hold, and the hybrid hasn't tested any other charge. The valence-band top is the perfect cell's highest level, moved by r²SCAN's step from its k-point to the true top, and the gap of 3.0 eV is DD-RSH-CAM's by our DFT code. DD-RSH-CAM's share of exact exchange falls from 100% at short range to 14% at long range, which is the inverse of the crystal's electronic permittivity, and is half way between at 0.3 Å.", "As the Fermi level rises through the gap, the defect's charge goes from +1 to 0. (+1/0) lies 2.54 eV above the valence-band top and 0.43 eV below the conduction-band bottom. No negative state was found to be stable in the gap (but no starting structure put a second electron into the first one's distortion).", "Counting from the valence-band top, the study from r²SCAN's energies, in HSE06's gap of 2.5 eV, has (+1/0) at 2.26 eV. That puts (+1/0) 0.22 eV below HSE06's conduction-band bottom. That study's energy at a charge of 0 isn't plain r²SCAN's, whose self-interaction tends to spread a carrier. The trapped electron's energy is taken from its orbital, as calculated in the same structure without that carrier. Not all of that study's levels are settled.", "At a charge of +1, it has 8 O at 2.51 Å, where Ca had 8 O at 2.47 to 2.50 Å. At a charge of 0, with one unpaired electron and 41% of the atoms' spin on one Ag, it has 8 O at 2.45 to 2.54 Å, where Ca had 8 O at 2.47 to 2.50 Å.", "At a charge of 0, DD-RSH-CAM leaves a force of 0.7 eV/Å, net of any in the perfect cell, on an atom, so that state might gain up to some tenths of an eV by relaxing.", "Where La has a partly filled d or f shell, its levels are less sure, since its structures and spins come from semilocal functionals, and a hybrid too can misplace such a shell. At a charge of −1 the extra electrons spread widely from each of the search's usual starting structures that settled in PBEsol, whose conduction band lies too low. So four distorted starting structures were relaxed again at a k-point where that band lies 0.23 eV higher. None gave a settled structure with those electrons localised in the gap. A DX centre isn't ruled out.", "The remaining notes are on the crystal's structure and ground state.", "Learned potentials relaxed some other structures of this formula and put them higher, and DFT didn't calculate them, so one may still be lower."]}, "run_times": {"this_property": ["Our DFT code, r²SCAN DFPT permittivity and Born charges with their ground state (14 atoms, 128 k-points, further k-points of its own for the field's response): 43 s on 4 vCPUs (Intel Xeon 6975P-C).", "Our DFT code, RPA@r²SCAN dielectric matrix at one q-point with its ground state (14 atoms, 4 k-points, 740 empty bands, 150 eV screening cutoff): 21 s on 16 vCPUs (Intel Xeon).", "Our DFT code, DD-RSH-CAM single point (14 atoms, 5×5×5 k-mesh): 37 s on 16 vCPUs (AMD EPYC).", "Our DFT code, DD-RSH-CAM's screened stand-in single point with band energies (14 atoms, 5×5×5 k-mesh, bands at 2 k-points): 4.1 min on 16 vCPUs (Intel Xeon).", "Our DFT code, r²SCAN single point (14 atoms, 4×4×4 k-mesh): 6 s on 4 vCPUs (Intel Xeon Platinum 8488C).", "Our DFT code, HSE06 single point with band energies (14 atoms, 5×5×5 k-mesh, bands at 2 k-points): 89 s on 16 vCPUs (Intel Xeon).", "Our DFT code, r²SCAN single point with band energies (14 atoms, 5×5×5 k-mesh, bands at 4 k-points): 15 s on 4 vCPUs (Intel Xeon).", "Our DFT code, r²SCAN DFPT Γ-point phonons, permittivity and Born charges with their ground state (14 atoms, 128 k-points, further k-points of its own for the field's response): 41 s on 16 vCPUs (AMD EPYC).", "pydefect, finite-size charge corrections, 14 runs: 2 to 4 s each on 4 vCPUs (AMD EPYC), summing to 42 s.", "Its runs, timed or not, include those on the perfect crystal, and the semilocal search for the defect's structures."]}}